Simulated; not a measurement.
{"formula": "Mg2MnN2", "space_group": "C2/m", "property": "phonon spectrum", "method": {"name": "harmonic phonons by finite displacements in r²SCAN", "program": "The DFT code for the forces and phonopy 4.13 for the interpolation, with our own scripts for the force constants and sums", "known_error": "In our tests of r²SCAN on magnetic insulators, mostly with a U, the highest optical frequency at Γ, without any longitudinal shift, was typically 1% from the measured one and at worst 35% (17 crystals), and the entropy, which lacks the spins' part, up to 22% too low (4)."}, "notes": ["The force constants are from frozen waves at 6 distinct wavevectors, on a superlattice that is at least 8 Å across.", "The LO–TO splitting is from Born charges and ε∞ found by perturbation theory with PBEsol+U, on the crystal as relaxed in PBEsol+U, with a U of 3.9 eV on Mn, so the longitudinal modes and the highest frequency are less sure than the rest.", "On a superlattice under 10 Å across the displacements may be off by 5% or more, since it has few of the long waves on which they rest.", "The sums over the modes are given whether or not the crystal survives to each temperature, and leave out anharmonicity, thermal expansion and the spins' part.", "An instability between the calculated wavevectors could be missed, as could a weak one to a uniform strain.", "The Debye temperature is that of a Debye spectrum with the same mean frequency, and can lie far from the usual one, which rests on the sound waves.", "The dispersion's lines are in the reciprocal axes of the conventional cell, and run from Γ up to the wave that doubles the primitive cell. A point with * is interpolated, which is least sure for the lowest branches, and can make a real mode imaginary. At ζ = 0 the longitudinal modes have their shift for that direction. On a superlattice under 10 Å across, a low mode with * can be off by half or more, as one was in our test of HfVGe.", "Wavevectors q are in the reciprocal axes of the conventional cell.", "The remaining notes are on the crystal's structure and ground state.", "r²SCAN can choose the wrong magnetic order, or give one to a crystal that really has none."], "caution": "The crystal's structure or ground state is in some doubt; see the notes after the results.", "structure": {"cell": {"a": 9.769, "b": 4.241, "c": 6.203, "beta": 112.93}, "sites": [["Mg", "4i", 0.0114, 0, 0.2287], ["Mg", "4i", 0.3319, 0, 0.9286], ["Mn", "4i", 0.3487, 0, 0.4002], ["N", "4i", 0.1791, 0, 0.1064], ["N", "4i", 0.4972, 0, 0.7206]], "relaxed_in": "r²SCAN", "starting_structure": "a calculated one from the Materials Project"}, "values": {"has_imaginary_modes": false, "highest_frequency_cm-1": 702, "optical_frequencies_at_gamma_cm-1": [150, 157, 192, 228, 232, 250, 255, 261, 317, 320, 330, 338, 339, 342, 349, 480, 486, 504, 507, 518, 527, 546, 551, 560, 595, 629, 668], "frequencies_at_zone_boundary_cm-1": {"q = (1, 0, 0)": [91, 141, 157, 171, 200, 208, 232, 237, 246, 250, 264, 268, 273, 276, 313, 338, 366, 384, 477, 482, 503, 518, 522, 533, 556, 563, 572, 582, 662, 702], "q = (0, 0, 1/2)": [95, 108, 133, 149, 182, 195, 200, 217, 254, 259, 268, 308, 312, 315, 331, 341, 346, 372, 471, 491, 496, 527, 534, 546, 548, 562, 607, 622, 662, 683], "q = (1/2, 1/2, 1/2)": [107, 137, 145, 182, 184, 227, 228, 252, 254, 270, 276, 287, 290, 325, 366, 376, 381, 402, 431, 436, 460, 471, 496, 531, 551, 561, 570, 598, 647, 651], "q = (1, 0, 1/2)": [112, 130, 150, 154, 186, 214, 217, 231, 249, 261, 261, 270, 273, 298, 321, 348, 362, 387, 474, 490, 498, 501, 516, 539, 550, 556, 577, 586, 627, 692], "q = (1/2, 1/2, 0)": [134, 137, 149, 165, 184, 208, 236, 250, 260, 264, 275, 283, 299, 310, 361, 371, 374, 404, 421, 450, 456, 457, 518, 521, 548, 561, 578, 620, 641, 644]}, "dispersion_cm-1": {"(ζ, 0, 0)": {"ζ = 0": [0, 0, 0, 150, 157, 199, 228, 232, 255, 256, 261, 317, 322, 330, 338, 339, 342, 349, 480, 486, 504, 507, 527, 547, 551, 558, 595, 614, 629, 668], "ζ = 1/2*": [80, 91, 130, 147, 160, 224, 226, 230, 242, 254, 261, 293, 294, 301, 331, 336, 359, 375, 479, 485, 503, 513, 521, 539, 554, 560, 585, 601, 642, 688], "ζ = 1": [91, 141, 157, 171, 200, 208, 232, 237, 246, 250, 264, 268, 273, 276, 313, 338, 366, 384, 477, 482, 503, 518, 522, 533, 556, 563, 572, 582, 662, 702]}, "(0, ζ, 0)": {"ζ = 0": [0, 0, 0, 150, 157, 192, 229, 232, 250, 255, 261, 317, 320, 330, 338, 339, 342, 349, 480, 504, 507, 518, 520, 547, 551, 560, 595, 600, 629, 668], "ζ = 1/2*": [119, 146, 150, 163, 176, 217, 226, 257, 261, 265, 268, 283, 299, 316, 359, 368, 389, 398, 430, 448, 453, 462, 512, 531, 554, 555, 560, 629, 630, 653], "ζ = 1": [91, 141, 157, 171, 200, 208, 232, 237, 246, 250, 264, 268, 273, 276, 313, 338, 366, 384, 477, 482, 503, 518, 522, 533, 556, 563, 572, 582, 662, 702]}, "(0, 0, ζ)": {"ζ = 0": [0, 0, 0, 150, 157, 196, 228, 232, 255, 255, 261, 317, 330, 332, 339, 342, 349, 349, 480, 486, 504, 514, 527, 547, 551, 554, 595, 620, 665, 668], "ζ = 1/4*": [61, 64, 113, 146, 157, 200, 205, 239, 246, 263, 265, 310, 317, 327, 339, 340, 347, 361, 475, 489, 501, 523, 527, 546, 547, 562, 597, 627, 658, 678], "ζ = 1/2": [95, 108, 133, 149, 182, 195, 200, 217, 254, 259, 268, 308, 312, 315, 331, 341, 346, 372, 471, 491, 496, 527, 534, 546, 548, 562, 607, 622, 662, 683]}}, "density_of_states": {"bin_width_cm-1": 40, "percent_of_modes": [0, 1, 4, 7, 6, 8, 13, 8, 8, 5, 2, 7, 8, 8, 6, 5, 3, 1]}, "mean_frequency_cm-1": 369, "mean_frequency_by_element_cm-1": {"Mg": 309, "Mn": 224, "N": 501}, "debye_temperature_of_the_mean_frequency_K": 707, "widest_gap_cm-1": 12, "branch_groups": [{"branches": 18, "range_cm-1": [0, 409], "kinetic_energy_percent": {"Mg": 59, "Mn": 30, "N": 11}}, {"branches": 12, "range_cm-1": [421, 702], "kinetic_energy_percent": {"N": 83, "Mg": 12}}], "zero_point_energy_meV_per_atom": 68.6, "vibrational_free_energy_meV_per_atom": {"50 K": 69, "100 K": 68, "200 K": 61, "298 K": 47, "600 K": -32, "1000 K": -191}, "vibrational_entropy_J_per_K_mol_atoms": {"50 K": 0.6, "100 K": 3.1, "200 K": 10.2, "298 K": 17.0, "600 K": 31.9, "1000 K": 44.1}, "isochoric_heat_capacity_J_per_K_mol_atoms": {"50 K": 1.6, "100 K": 6.4, "200 K": 14.6, "298 K": 18.9, "600 K": 23.1, "1000 K": 24.3}, "isochoric_specific_heat_at_298_K_J_per_g_K": 0.719, "mean_on_site_force_constant_N_per_m": {"Mg": 151, "Mn": 216, "N": 221}, "rms_displacement_along_one_axis_at_298_K_Å": {"Mg": 0.075, "Mn": 0.074, "N": 0.072}, "rms_displacement_along_one_axis_at_0_K_Å": {"Mg": 0.051, "Mn": 0.042, "N": 0.053}, "rms_displacement_by_axis_at_298_K_Å": {"Mg": {"a": 0.078, "b": 0.068, "c": 0.082}, "Mn": {"a": 0.078, "b": 0.081, "c": 0.074}, "N": {"a": 0.074, "b": 0.072, "c": 0.075}}}, "ground_state": {"method": "r²SCAN", "program": "dft", "energy_above_hull_meV_per_atom": 64, "magnetic_order": "antiferromagnetic"}, "notes_on_the_results": {"notes": ["The optical frequencies at Γ are without the shift of the longitudinal modes, which takes none above the highest.", "The zone's boundary is listed only where a wave doubles the cell. The softest mode there has 74% of its kinetic energy on Mn, 15% on Mg and 11% on N. Mn moves furthest.", "The forces are those of its calculated antiferromagnetic order at 0 K.", "The remaining notes are on the crystal's structure and ground state.", "Without a U, the gap in r²SCAN of a compound with moments on an open d shell can be several times too narrow."]}, "run_times": {"this_property": ["r²SCAN single point, 83 runs (spin-polarised): from 15 s (10 atoms, 480 k-points) to 80 s (20 atoms, 240 k-points) on 16 vCPUs, summing to 56 min.", "PBEsol+U single point, 6 runs (10 atoms, spin-polarised): from 7 s (45 k-points, light settings) to 40 s (360 k-points) on 4 vCPUs (Intel Xeon), summing to 1.9 min.", "PBEsol+U search for the lowest filling of the orbitals, 2 runs (10 atoms, spin-polarised, light settings): 7 s (30 k-points) and 8 s (24 k-points) on 4 vCPUs (Intel Xeon).", "PBEsol+U relaxation, 2 runs (10 atoms, spin-polarised): 9 s (144 k-points, 2 steps) and 13 s (180 k-points, 10 steps) on 16 vCPUs (AMD EPYC).", "PBEsol+U single point with band energies (10 atoms, 288 k-points, bands at 240 k-points, spin-polarised): 19 s on 16 vCPUs (AMD EPYC).", "PBEsol+U single point with band energies (10 atoms, 288 k-points, bands at 24 k-points, spin-polarised): 48 s on 4 vCPUs (Intel Xeon).", "PBEsol+U DFPT permittivity and Born charges with their ground state (10 atoms, 288 k-points, further k-points of its own for the field's response, spin-polarised): 2.2 min on 16 vCPUs (AMD EPYC).", "phonopy, phonon spectrum and thermal properties from given force constants (10 atoms): 5 s on 4 vCPUs (Intel Xeon).", "phonopy, phonon density of states from given force constants (10 atoms): 3 s on 4 vCPUs (Intel Xeon).", "phonopy, phonon dispersion from given force constants (10 atoms): 1 s on 4 vCPUs (Intel Xeon).", "Together these used 16 vCPU-hours."]}}